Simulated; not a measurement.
{"formula": "C11H10O5", "space_group": "P2_1", "property": "orbital make-up of the electronic states", "method": {"name": "r²SCAN+rVV10, with Löwdin's projections of the states", "program": "our DFT code", "known_error": "In our tests on 61 crystals, our DFT code and VASP agreed within 0.05 eV on a centre and 1 point on a share nine times in ten, but another choice of orbitals often changes a share by 10 to 60% of itself, and typically moves a centre by 0.1 eV, or by 0.3 for an early metal's d and 0.7 for a metal's p."}, "notes": ["Our DFT code projects the states on free atoms' orbitals, made orthogonal by Löwdin's method, and our own script averages over energy, so counts and shares are approximate.", "A shell's centre is the mean energy of the middle 80% of its filled states, over all its element's atoms, and its marks are the means around their 10% and 90% points. Its count includes its share of the bonds, so a formally empty shell has one too.", "What a shell has below the lowest energy that is counted, as in the 2s bands of N, O and F, is left out, so its count can be short.", "Energies are from the valence-band top, and states are counted down to −12 eV. A shell may have gaps between its marks, so its centre is a mean and needn't be a level. Weight in a distant band can pull a mark far out, and the centre too.", "The shares of the highest filled and the lowest empty state are means over any states that are degenerate with them. Those within 0.3 eV can differ, since a flatter band nearby can outweigh that state.", "The rest of the states lies in shells that aren't named, such as most elements' outer s, or in no orbital, as between the atoms.", "The remaining notes are on the crystal's structure and ground state.", "In a crystal of molecules, the gap in r²SCAN+rVV10 was typically 35 to 45% narrower than by G₀W₀ in our tests."], "values": {"filled_shells": {"C 2p": {"electrons_per_atom": 2.6, "centre_eV": -4.86, "lower_mark_eV": -9.3, "upper_mark_eV": -1.2}, "H 1s": {"electrons_per_atom": 0.6, "centre_eV": -5.25, "lower_mark_eV": -10.0, "upper_mark_eV": -2.4}, "O 2p": {"electrons_per_atom": 4.6, "centre_eV": -4.13, "lower_mark_eV": -8.8, "upper_mark_eV": -1.0}}, "shares_within_0.3_eV_of_the_valence_band_top_percent": {"C 2p": 69, "O 2p": 29, "H 1s": 1, "the rest": 1}, "shares_within_0.3_eV_of_the_conduction_band_bottom_percent": {"C 2p": 75, "O 2p": 20, "H 1s": 1, "the rest": 4}, "shares_of_the_highest_filled_state_percent": {"C 2p": 65, "O 2p": 33, "H 1s": 1, "the rest": 1}, "shares_of_the_lowest_empty_state_percent": {"C 2p": 73, "O 2p": 20, "H 1s": 4, "the rest": 4}}, "structure": {"cell": {"a": 7.041, "b": 9.025, "c": 7.296, "beta": 99.95}, "sites": [["C", "2a", 0.0217, 0, 0.168], ["C", "2a", 0.0626, 0.145, 0.2151], ["C", "2a", 0.1002, 0.8877, 0.2897], ["C", "2a", 0.1763, 0.1865, 0.3853], ["C", "2a", 0.2152, 0.3471, 0.4068], ["C", "2a", 0.2083, 0.9264, 0.4655], ["C", "2a", 0.2443, 0.0761, 0.5157], ["C", "2a", 0.2961, 0.8079, 0.5879], ["C", "2a", 0.332, 0.9803, 0.8394], ["C", "2a", 0.3571, 0.104, 0.7069], ["C", "2a", 0.4636, 0.9918, 0.0244], ["H", "2a", 0.0087, 0.2316, 0.1171], ["H", "2a", 0.0627, 0.4703, 0.9655], ["H", "2a", 0.1414, 0.6797, 0.3225], ["H", "2a", 0.1807, 0.9734, 0.8555], ["H", "2a", 0.3338, 0.4971, 0.5676], ["H", "2a", 0.3092, 0.2059, 0.764], ["H", "2a", 0.3861, 0.4922, -0.0051], ["H", "2a", 0.4409, 0.899, 0.1138], ["H", "2a", 0.4356, 0.0945, 0.0939], ["H", "2a", 0.5101, 0.1187, 0.6994], ["O", "2a", 0.0679, 0.7486, 0.2317], ["O", "2a", 0.1493, 0.4376, 0.2877], ["O", "2a", 0.3033, 0.6792, 0.5315], ["O", "2a", 0.3295, 0.3874, 0.5639], ["O", "2a", 0.376, 0.8366, 0.7612]], "relaxed_in": "r²SCAN+rVV10", "starting_structure": "a measured one from the Crystallography Open Database"}, "ground_state": {"method": "r²SCAN+rVV10", "program": "our DFT code", "energy_above_hull_meV_per_atom": 176, "magnetic_order": "none"}, "notes_on_the_results": {"notes": ["The remaining notes are on the crystal's structure and ground state.", "Its volume ends 5% smaller than in the measured structure from which it began. The calculation leaves out thermal and zero-point expansion."]}, "run_times": {"this_property": ["Our DFT code, r²SCAN+rVV10 single point with density of states (52 atoms, 48 k-points, 384-point k-mesh for the density of states): 5.8 min on 16 vCPUs (Intel Xeon)."]}}